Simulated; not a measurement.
{"fragment": "I", "formula": "I", "covered_by": "F*, 18 in the cell, or 14.5 a nm²", "face": "tetragonal WSi₂(112)", "about": "Part of a network of reactions for the thermal atomic layer deposition of WSi2 on itself. The slab was cut from the crystal at rev-vdW-DF2's lattice (a = 3.226, c = 7.858 Å), and is 8.4 Å thick, with its lowest 57% of atoms held and Si outermost. In rev-vdW-DF2 it had the lowest surface energy of 19 endings of 9 low-index faces that aren't polar, each in its smallest cell, at chemical potentials midway between those of the film's equilibria with its two neighbouring solids. In rev-vdW-DF2's tests of this slab with Cl, CO and an adatom, a finer k-mesh than the energies' moved an energy of adsorption by up to 0.005 eV (0.3%), a wider cell (where the site was the same) by 0.04 eV (2.4%), and more held layers by 0.09 eV (5.5%), where the percentages are of those energies' mean size. Its outer atoms shift off their symmetric places, in patterns that lie within 0.02 eV a cell of one another. The film is taken to be this form of the crystal, though it may grow in another, or be amorphous.", "method": "Plane-wave PAW DFT in our DFT code. rev-vdW-DF2 made the structures and vibrations, from starts that learned potentials proposed, and r²SCAN+rVV10, optB88-vdW and RPBE are single points on those structures. optB88-vdW is close kin to rev-vdW-DF2, so their agreement shows little. RPBE has no dispersion, so it binds large fragments too weakly, to the slab and to each other. A star marks what is adsorbed. Energies are electronic, with no zero-point energy unless they say so. PET-MAD ran with D3 dispersion. The slab is W24Si60, with its lowest 48 atoms held, in a cell of 1.24 nm² by 25 Å, with a dipole correction. Its k-mesh is 2×2 shifted for structures and 3×3 for energies, which are extrapolated from a Gaussian smearing of 0.2 eV. Each energy had a search for lower electronic states. rev-vdW-DF2's also tested for a magnet, and the other methods have spin only where it found one. In a bond or a structure the slab's atoms are marked (s) and the layer's (l), and z is from the slab's highest atom under the layer alone. Atoms count as bonded within 1.22 times the sum of their covalent radii plus 0.1 Å, and hollows of different stacking aren't told apart. Wavenumbers are with the slab held still, so by the reduced mass the stretch of a bond to one of its atoms is too low, by up to about half where that atom is much the lighter. The layer is held still too, so the stretch of a heavy atom's bond to one of its light atoms can be several times too low. The layer's copies are spectators, and whatever the equation names is added to them. Every structure has that same count, which stay whole on the slab but are arranged anew, and its energy is taken against the layer alone, as its own search arranged it, which needn't be the lowest way. What is added can squeeze the spectators into the rest of a small cell, which can cost more than on a wide face at this coverage. Only a metal atom that is added, bare or in a complex, may bond to spectators, and not if one of its ligands is their like. Any other bond to one counts as another species, and so as another step. Whether such a layer would form, or last at a process's temperature, isn't tested here.", "the_layer_alone_in_rev-vdW-DF2": {"copies_by_their_bonds": {"F to 1 Si": 12, "F to 1 Si and 1 W": 4, "F to 2 Si": 2}, "it_rebuilds_the_face": "It moves atoms of the slab by up to about 1.5 Å."}, "known_errors": ["Against 9 binding energies of H, O and small molecules on Ru, Rh and Ir, derived from measurements, the mean absolute error was 0.33 eV (29% of the mean size) in rev-vdW-DF2, 0.49 (43%) in r²SCAN+rVV10, 0.33 (29%) in optB88-vdW and 0.29 (25%) in RPBE. In rev-vdW-DF2, all of them were too strong. RPBE's error is mostly that of NH₃ and two alkanes, which it binds too weakly or not at all. In rev-vdW-DF2, 7 differences between them of over 0.2 eV (0.61 on average) were 25% off, and 100% had the right sign. So rev-vdW-DF2 missed our pass mark (0.2 eV and 25%, with differences under 50% off and 85% right in sign). Trends between faces are barely tested. No measured case had a halogen, a precursor or a large ligand, or was on Mo or a compound.", "That check is of clean faces. Among spectators only two values were checked, water's binding among O on Ru and CO's barrier to burning among O on Rh (with 0.44 of a layer, against the measured 0.5), and the mean absolute error was 0.18 eV (20% of the mean size) in rev-vdW-DF2, 0.33 (37%) in r²SCAN+rVV10, 0.18 (21%) in optB88-vdW and 0.27 (30%) in RPBE. These are too few for a pass.", "A lower arrangement may exist. A fragment that is no step's reactant has seldom had such a start.", "Of 161 random states and tops on covered faces, a search twice as long from another seed found one lower by over 0.1 eV for 29 (18%), by 1.12 eV at most, and only a higher one for 25. It found one for 1 of the 2 that had none.", "In 14 random cases with no spin in the narrower cells, VASP's r²SCAN+rVV10 gave the saddles' heights over their two ends within 0.008 eV of this program's on average (1.0% of their mean size), and 0.04 eV at worst."], "search": "The learned potential PET-MAD relaxed 118 starts, and then 64 changes to the lowest. Some were set aside, as one of the slab's atoms left its site (14 starts). Another learned potential relaxed the lowest again. DFT relaxed 4 of the proposed structures.", "reaction": "I(g) → I*", "its_energy_eV": {"covered": {"rev-vdW-DF2": -1.86, "r²SCAN+rVV10": -2.03, "optB88-vdW": -1.85, "RPBE": -1.02, "range": "1.01 eV, 60% of their mean size (0.18 eV without RPBE)", "signs": "agree"}, "clean": {"rev-vdW-DF2": -2.75, "r²SCAN+rVV10": -2.84, "optB88-vdW": -2.76, "RPBE": -2.35}}, "rise_from_the_clean_face_eV": {"rev-vdW-DF2": 0.89, "r²SCAN+rVV10": 0.82, "optB88-vdW": 0.91, "RPBE": 1.33, "range": "0.51 eV, 52% of their mean size (0.09 eV without RPBE)", "signs": "agree"}, "in_rev-vdW-DF2": {"bonded": "I to 1 Si", "bonded_on_the_clean_face": "I to 1 Si", "bonds_to_the_slab_Å": {"I1–Si(s)": [2.45]}, "bader_charge_e": -0.33, "work_function_eV": {"the_layer_alone": 6.47, "with_it": 6.26}, "to_the_nearest_spectators_Å": ["I1–F(l) 3.38", "I1–F(l) 3.49", "I1–F(l) 3.67"], "structure_Å": "I1 0.00 0.00 1.49; Si(s) -0.17 -0.12 -0.95; F(l) 1.22 -3.11 0.96; F(l) -2.30 2.07 -0.13; F(l) 2.59 1.40 -0.70"}, "doubts": ["Some of these results are doubtful; see the notes after them."], "notes_on_the_results": {"doubts": ["I*, with the layer, moves an atom of the slab by about 1.53 Å, so it doesn't simply lie on the face as that was cut.", "In rev-vdW-DF2 2 of 4 starts of I* didn't stay as they were. The lowest of those moved an atom of the surface by 2.1 Å, 0.33 eV below the given state, which may be short-lived."]}, "run_times": ["a search for a fragment's layers with the learned potential PET-MAD (113 atoms): 4,293 s on 16 vCPUs (AMD EPYC).", "anneals by molecular dynamics, and relaxations with a learned potential, and not DFT (102 atoms): 101 s on one shared H100.", "relaxations with a learned potential, and not DFT, 2 runs (102 to 103 atoms): 1 to 2 s each on one shared H100.", "rev-vdW-DF2 relaxation of a slab in our DFT code, 9 runs (102 to 103 atoms): 91 to 181 s each on 16 vCPUs (AMD EPYC, Intel Xeon).", "rev-vdW-DF2 single point on a slab in our DFT code, with a search for lower electronic states, 3 runs (102 to 103 atoms): 22 to 554 s each on 16 vCPUs (AMD EPYC, Intel Xeon).", "a search for a fragment's poses with the learned potential PET-MAD (85 atoms): 53 s on 16 vCPUs (AMD EPYC).", "a search for a fragment's poses among spectators with the learned potential PET-MAD (103 atoms): 748 s on 16 vCPUs (Intel Xeon).", "r²SCAN+rVV10 single point on a slab in our DFT code, with a search for lower electronic states, 2 runs (102 to 103 atoms): 190 to 235 s each on 16 vCPUs (AMD EPYC, Intel Xeon).", "optB88-vdW single point on a slab in our DFT code, with a search for lower electronic states, 2 runs (102 to 103 atoms): 65 to 181 s each on 16 vCPUs (AMD EPYC, Intel Xeon).", "RPBE single point on a slab in our DFT code, with a search for lower electronic states, 2 runs (102 to 103 atoms): 30 to 36 s each on 16 vCPUs (AMD EPYC, Intel Xeon).", "rev-vdW-DF2 force constants of an adsorbate by finite differences in our DFT code (103 atoms): 73 s on 16 vCPUs (AMD EPYC)."]}